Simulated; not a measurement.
{"property": "hyperfine couplings of a paramagnetic defect, as ESR and ENDOR would see them", "host": "germanium", "formula": "Ge", "defect": "Co on a site of Ge", "symbol": "Co_Ge", "charge": -2, "spin_S": "3/2", "method": "Every coupling is calculated by DFT, and not measured, in the plane-wave PAW program VASP 6.6.1 (a patched build), with the tensors as in Szász, Hornos, Marsman and Gali (Phys. Rev. B 88, 075202). Each is under its method's name: the screened hybrid HSE06; DD-PBE0, an unscreened hybrid with a share of 1/ε∞ = 0.065 of exact exchange (with ε∞ from HSE06 in our DFT code); the meta-GGA r²SCAN; or the GGA PBEsol. With less exact exchange a trapped carrier tends to spread further. The cell has 216 sites, on the measured lattice (at 298 K, doi:10.1107/S0021889875010965), with one mean-value k-point, a cutoff of 400 eV and the PAW files Co_pv and Ge_GW. The starting structure and the spin came from an earlier search over sites, shapes and spins, in r²SCAN and HSE06 in our DFT code. HSE06 relaxed it at that spin, aiming at forces under 0.05 eV/Å. Each method was then made self-consistent at that one structure and spin, from HSE06's orbitals. To show the one k-point's error, which is probably smaller in the hybrids, PBEsol was also run on a 2×2×2 Monkhorst–Pack mesh. The contact term includes VASP's perturbative term for the core's polarisation at Co, which VASP finds with a GGA's potential in every method. It leaves out the frozen core's polarisation at Ge. No quadrupole coupling is given for Ge, as the field gradient there depends too much on the PAW file or on spin–orbit coupling. No zero-field splitting is given, since this method can't give one for spins on heavier atoms or on separate anions. The calculation is scalar-relativistic, with no spin–orbit coupling, and so has no g shift and no orbital term. It has no vibrations either. Nuclear spins, moments and abundances are from EasySpin's table, after Stone (IAEA INDC(NDS)-0658 and 0650).", "lab_check": "For transition-metal guests' own nuclei, the method missed its check against 28 measured couplings: HSE06's median error in a coupling's size was 39%, with 8 within 30%. DD-PBE0's was 39%, r²SCAN's 51% and PBEsol's 48%. Even the 16 d³ and d⁵ ions of V to Fe, which have little orbital moment, were all too small in size in HSE06, by 30 to 57%. The 5 d⁷ and d⁸ ions of Co, Ni and Cu, whose orbital term is left out, were all too large, by 15 to 216%. For nuclei other than transition-metal guests' own, the method passed its check against 73 measured couplings of 45 centres: HSE06's median error in a coupling's size was 7%, with 65 within 30%. DD-PBE0's was 7%, r²SCAN's 10% and PBEsol's 19%. HSE06's median error in 16 measured quadrupole couplings' sizes was 8%, and 58 of 71 centres had the point group of their source's model. Signs weren't checked, and many of the measured values were read from abstracts or from others' tables. Another 8 measured centres have no finished calculation.", "known_error": "In tests in HSE06 on a few centres, the largest coupling of the atom with the most spin changed by up to 7% in a cell twice as large (5 centres, in SiC, AlN, Si₃N₄ and HfO₂), by up to 3% with a higher cutoff and finer grids (9 centres), and by under 1% when relaxed further (10). In the first two of those tests, weaker couplings changed by up to 11% and 6%. All of those were at the Γ point. For five more centres in smaller cells of InGaZnO₄, In₂O₃ and ZnO, three of them at a mean-value point, the higher cutoff and finer grids changed none by over 4%. In narrower gaps the spin reaches further, and the errors are larger: for Se⁺ in Si, in PBEsol, 512 sites on a mesh changed the nearest Si's coupling by about 20%, and a weaker one by over a factor of two. Each PAW file was tested on a few small radicals or free ions, against all-electron X2C in PySCF in the same functional, with the coupling's operator by our own code. Each isotope below has VASP's error in a for the worst test with s-like spin, and for the worst with pure p or d spin, whose a comes from polarisation alone, where there was such a test. Those errors are percentages of the all-electron HSE06 value, and a positive one lies on the side away from zero. With p or d spin, much of r²SCAN's and PBEsol's difference from HSE06 in a is this error in the core's treatment, so b and the atoms' spins compare the functionals more fairly. The field gradients weren't tested in that way. Quadrupole couplings of B, Zn, Ga, Ge and In may be somewhat off. Searching 47 defects again, with three times the random moves, found a state that was over 0.1 eV lower at 5 of their 154 stable charges (3%), all in oxides.", "definitions": "Couplings are for H = S·A·I, with the state's whole spin S, and include the sign of the isotope's magnetic moment. The isotropic part a is the contact term. The axial part b is half of the dipolar principal value of largest size, so an axial tensor has a + 2b along its axis and a − b across it. At g = 2, 28.0 MHz splits a line by 1 mT. Vzz is the electric field gradient's principal value of largest size, and η is |Vxx − Vyy|/|Vzz|. In the methods other than HSE06, b and Vzz are from the principal values whose axes lie nearest to HSE06's. An atom's spin is the net spin, in electrons, of all the space that is nearer to it than to any other atom, so a vacancy's is shared among its neighbours. The parts by angular momentum are those within its PAW sphere, which misses much of a diffuse orbital and can take in some of a neighbour's. Places are in Å from the defect's middle. They and the axes are in the Cartesian frame of the primitive cell below. A small v is a vacancy.", "notes": ["Spin lies in the d shell of Co. Except in high-spin d⁵ and octahedral d³, the missing orbital term can change its couplings by up to a factor of three, or even their sign."], "structure_in_HSE06": {"in_words": "One Co lies on a 4-fold site of Ge, with 4 Ge at 2.35 to 2.36 Å.", "atoms_as_element_x_y_z_spin": ["Co 0.00 0.00 0.00 2.44", "Ge -1.37 1.35 -1.35 0.02", "Ge 1.35 -1.38 -1.35 0.02", "Ge 1.35 1.35 1.38 0.02", "Ge -1.36 -1.36 1.36 0.02"]}, "spin_on_all_atoms_by_element": {"HSE06": {"Co": 2.44, "Ge": 0.56}, "DD-PBE0": {"Co": 2.0, "Ge": 1.0}, "r²SCAN": {"Co": 2.13, "Ge": 0.87}, "PBEsol": {"Co": 1.72, "Ge": 1.28}, "PBEsol on the mesh": {"Co": 1.73, "Ge": 1.27}}, "isotopes": {"⁵⁹Co": {"I": "7/2", "γ/2π_MHz/T": 10.077, "Q_barn": 0.42, "natural_abundance_percent": 100.0, "tests_on_radicals": {"with pure d spin": {"all_electron_a_in_HSE06_MHz": -307, "VASP's_error_percent": {"HSE06": 6, "r²SCAN": 34, "PBEsol": 7}}}}, "⁷³Ge": {"I": "9/2", "γ/2π_MHz/T": -1.49, "Q_barn": -0.19, "natural_abundance_percent": 7.73, "tests_on_radicals": {"with s-like spin": {"all_electron_a_in_HSE06_MHz": -209, "VASP's_error_percent": {"HSE06": 1, "r²SCAN": -2, "PBEsol": 1}}, "with pure p spin": {"all_electron_a_in_HSE06_MHz": -60.2, "VASP's_error_percent": {"HSE06": -3, "r²SCAN": -14, "PBEsol": 0}}, "VASP's_error_in_b_in_HSE06_percent": 1}}}, "about_the_shells": "No symmetry was imposed on the runs. The approximate point group has those of the crystal's operations that keep the nearby atoms within 0.07 Å (0.2 Å in a flexible network, if its bonds match), and the main spins and their couplings within 15%, in HSE06 or on a mesh if one was run. Spins and tensors are averaged over it, since the supercell and its k-point often have less symmetry than the defect. Where they split like nuclei by more than that, the group found is too low. A shell is the nuclei of one element that lie about as far from the defect's middle and whose principal values match within about 5% of the largest, by symmetry or by chance. Its values are their mean, and its place, neighbours and axis are those of one of them. Only the defect's own atoms, those with the most spin and the most strongly coupled are given, and none that lies nearly as close to the defect's image in the next cell. The values are for one frozen structure, whose spin can be gathered on fewer atoms than ESR finds. A real centre that hops or tunnels between like distortions shows their average, and one on another of the host's sites may differ.", "approximate_point_group": "Td", "shells": [{"nucleus": "⁵⁹Co", "count": 1, "role": "the defect's own and the one with the most spin in HSE06", "place_Å": "0.00 0.00 0.00", "neighbours": "4 Ge at 2.35 to 2.36 Å", "spin_on_each_atom": {"HSE06": 2.437, "DD-PBE0": 1.997, "r²SCAN": 2.128, "PBEsol": 1.724, "PBEsol on the mesh": 1.73}, "spin_in_its_sphere_in_HSE06": {"s": 0.017, "p": 0.087, "d": 2.181}, "isotropic_a_MHz": {"HSE06": -59.2, "DD-PBE0": -41.5, "r²SCAN": -33.8, "PBEsol": -29.2, "PBEsol on the mesh": -30.0}, "core's_part_of_a_in_HSE06_MHz": -188, "axial_b_MHz": {"HSE06": 0.0, "DD-PBE0": 0.0, "r²SCAN": 0.0, "PBEsol": 0.0, "PBEsol on the mesh": 0.0}, "principal_values_in_HSE06_MHz": [-59.2, -59.2, -59.2], "quadrupole_coupling_eQVzz/h_MHz": {"HSE06": 0.0, "DD-PBE0": 0.0, "r²SCAN": 0.0, "PBEsol": 0.0, "PBEsol on the mesh": 0.0}}, {"nucleus": "⁷³Ge", "count": 4, "place_Å": "-1.37 1.35 -1.35", "from_the_nearest_atom_with_the_most_spin_Å": 2.35, "neighbours": "1 Co at 2.35 Å and 3 Ge at 2.45 Å", "spin_on_each_atom": {"HSE06": 0.02, "DD-PBE0": 0.054, "r²SCAN": 0.043, "PBEsol": 0.068, "PBEsol on the mesh": 0.069}, "spin_in_its_sphere_in_HSE06": {"s": 0.006, "p": -0.016, "d": 0.004}, "isotropic_a_MHz": {"HSE06": -8.84, "DD-PBE0": -12.9, "r²SCAN": -12.3, "PBEsol": -13.2, "PBEsol on the mesh": -13.3}, "axial_b_MHz": {"HSE06": 0.13, "DD-PBE0": -0.43, "r²SCAN": -0.28, "PBEsol": -0.69, "PBEsol on the mesh": -0.7}, "principal_values_in_HSE06_MHz": [-8.98, -8.98, -8.58], "axis_of_b_in_HSE06": "0.58 -0.58 0.58"}, {"nucleus": "⁷³Ge", "count": 12, "place_Å": "-0.05 2.80 -2.81", "from_the_nearest_atom_with_the_most_spin_Å": 3.97, "neighbours": "4 Ge at 2.44 to 2.46 Å", "spin_on_each_atom": {"HSE06": 0.015, "DD-PBE0": 0.021, "r²SCAN": 0.019, "PBEsol": 0.025, "PBEsol on the mesh": 0.025}, "spin_in_its_sphere_in_HSE06": {"s": 0.003, "p": 0.004, "d": 0.001}, "isotropic_a_MHz": {"HSE06": -4.06, "DD-PBE0": -4.92, "r²SCAN": -4.83, "PBEsol": -5.24, "PBEsol on the mesh": -5.23}, "axial_b_MHz": {"HSE06": -0.21, "DD-PBE0": -0.29, "r²SCAN": -0.29, "PBEsol": -0.32, "PBEsol on the mesh": -0.33}, "principal_values_in_HSE06_MHz": [-4.48, -3.88, -3.81], "axis_of_b_in_HSE06": "0.69 0.51 -0.51"}, {"nucleus": "⁷³Ge", "count": 12, "place_Å": "-1.41 -4.25 4.25", "from_the_nearest_atom_with_the_most_spin_Å": 6.18, "neighbours": "4 Ge at 2.44 to 2.45 Å", "spin_on_each_atom": {"HSE06": 0.011, "DD-PBE0": 0.017, "r²SCAN": 0.015, "PBEsol": 0.02, "PBEsol on the mesh": 0.02}, "spin_in_its_sphere_in_HSE06": {"s": 0.003, "p": 0.005}, "isotropic_a_MHz": {"HSE06": -2.85, "DD-PBE0": -3.95, "r²SCAN": -3.86, "PBEsol": -4.71, "PBEsol on the mesh": -4.71}, "axial_b_MHz": {"HSE06": -0.17, "DD-PBE0": -0.26, "r²SCAN": -0.25, "PBEsol": -0.29, "PBEsol on the mesh": -0.3}, "principal_values_in_HSE06_MHz": [-3.2, -2.7, -2.66], "axis_of_b_in_HSE06": "0.66 0.53 -0.53"}, {"nucleus": "⁷³Ge", "count": 12, "place_Å": "-0.01 -5.67 -5.65", "from_the_nearest_atom_with_the_most_spin_Å": 8.01, "neighbours": "4 Ge at 2.45 to 2.46 Å", "spin_on_each_atom": {"HSE06": 0.005, "DD-PBE0": 0.009, "r²SCAN": 0.008, "PBEsol": 0.011, "PBEsol on the mesh": 0.011}, "spin_in_its_sphere_in_HSE06": {"s": 0.002, "p": 0.002}, "isotropic_a_MHz": {"HSE06": -1.29, "DD-PBE0": -1.86, "r²SCAN": -1.85, "PBEsol": -2.28, "PBEsol on the mesh": -2.24}, "axial_b_MHz": {"HSE06": -0.07, "DD-PBE0": -0.12, "r²SCAN": -0.11, "PBEsol": -0.14, "PBEsol on the mesh": -0.14}, "principal_values_in_HSE06_MHz": [-1.43, -1.22, -1.21], "axis_of_b_in_HSE06": "0.62 0.56 0.56"}, {"nucleus": "⁷³Ge", "count": 12, "place_Å": "7.07 1.40 7.09", "from_the_nearest_atom_with_the_most_spin_Å": 10.11, "neighbours": "4 Ge at 2.44 to 2.46 Å", "spin_on_each_atom": {"HSE06": 0.004, "DD-PBE0": 0.007, "r²SCAN": 0.006, "PBEsol": 0.009, "PBEsol on the mesh": 0.009}, "spin_in_its_sphere_in_HSE06": {"p": 0.002}, "isotropic_a_MHz": {"HSE06": -0.86, "DD-PBE0": -1.34, "r²SCAN": -1.32, "PBEsol": -1.75, "PBEsol on the mesh": -1.65}, "axial_b_MHz": {"HSE06": -0.04, "DD-PBE0": -0.07, "r²SCAN": -0.06, "PBEsol": -0.08, "PBEsol on the mesh": -0.08}, "principal_values_in_HSE06_MHz": [-0.94, -0.83, -0.81]}], "agreement_between_methods": {"about": "Each is against HSE06. The overlap is 1 − Σ|s − s′|/Σ(|s| + |s′|) over all atoms, and is 1 where their spins are the same. The counts and the mean are over the shells above that have a principal value of 5 MHz or more in HSE06, and the mean is of the changes' sizes, in the principal value whose axis lies nearest to that of HSE06's largest.", "DD-PBE0": {"overlap_of_the_atoms'_spins": 0.85, "shells_with_the_same_sign_of_a": "2 of 2", "same_strongest_shell": true, "mean_change_in_the_largest_principal_value_percent": 34}, "r²SCAN": {"overlap_of_the_atoms'_spins": 0.9, "shells_with_the_same_sign_of_a": "2 of 2", "same_strongest_shell": true, "mean_change_in_the_largest_principal_value_percent": 38}, "PBEsol": {"overlap_of_the_atoms'_spins": 0.76, "shells_with_the_same_sign_of_a": "2 of 2", "same_strongest_shell": true, "mean_change_in_the_largest_principal_value_percent": 45}}, "host_crystal": {"space_group": "Fd-3m", "primitive_cell_Å": ["0.0000 2.8289 -2.8289", "-2.8285 -2.8288 0.0000", "0.0000 2.8289 2.8289"], "supercell_matrix": [[3, 6, 3], [3, 0, 3], [3, 0, -3]], "nearest_image_Å": 17}, "run_times": ["a rough start in PBEsol or PBEsol+U, an HSE06 relaxation, and the couplings in HSE06 and then in the three other methods, and in PBEsol on a mesh, in VASP (216 atoms): 36,650 s on 32 vCPUs (AMD EPYC)."]}